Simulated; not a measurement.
{"formula": "In2GaF6", "space_group": "C2/m", "property": "electric field gradients and quadrupole couplings", "method": {"name": "r²SCAN", "program": "dft", "known_error": "In our tests on 74 crystals, 83 quadrupole couplings of various elements lay typically 10% from the measured ones, and within 25% four times in five, though small ones can be far off."}, "notes": ["The gradients are for atoms at rest. Vzz is the tensor's principal value of largest size. A coupling is the size of eQVzz/h, for the isotope's tabulated quadrupole moment Q (Stone, IAEA, INDC(NDS)-0833, 2021). A site's number counts its element's sites in the structure's order.", "Spin–orbit coupling is left out, which can move the gradients at and beside In. In our tests it moved some heavy elements' by next to nothing, and Bi's in Bi₂Se₃ by over half."], "caution": "Some of these results are doubtful; see the notes after them.", "values": {"sites": {"In": {"Vzz_1e21_V_per_m2": -14.0, "asymmetry": 0.62, "isotope": "115In", "quadrupole_coupling_size_MHz": 261, "highest_NQR_line_MHz": 42.1}, "Ga": {"Vzz_1e21_V_per_m2": -1.44, "asymmetry": 0.86, "Vzz_axis": "at 73° to its shortest bond (to F)", "isotope": "69Ga", "quadrupole_coupling_size_MHz": 5.97, "highest_NQR_line_MHz": 3.33}, "F1": {"Vzz_1e21_V_per_m2": 14.1, "asymmetry": 0.02}, "F2": {"Vzz_1e21_V_per_m2": -8.02, "asymmetry": 0.78}}}, "structure": {"cell": {"a": 7.993, "b": 7.239, "c": 4.847, "beta": 112.47}, "sites": [["In", "4i", 0.3728, 0, 0.6585], ["Ga", "2a", 0, 0, 0], ["F", "4i", 0.1417, 0, 0.7678], ["F", "8j", 0.159, 0.1755, 0.2564]], "relaxed_in": "r²SCAN", "starting_structure": "a calculated one from the Alexandria database"}, "ground_state": {"method": "r²SCAN", "program": "dft", "energy_above_hull_meV_per_atom": 16, "magnetic_order": "none"}, "notes_on_the_results": {"notes": ["By Löwdin's projections, Ga's p orbital along the axis of Vzz holds 0.38 electrons, and the two across it 0.37 each on average. These counts move charge from anions to cations, so they compare only between sites with like neighbours, and to about 0.03 electron. In our tests an imbalance of under 0.2 electron followed the gradient poorly.", "At In, F1 and F2, a coarser mesh of k-points may change the gradient by up to a quarter, or by 0.04 × 10²¹ V/m² where it is small.", "Where the asymmetry is near 1, Vzz's sign and axis say little.", "The remaining notes are on the crystal's structure and ground state.", "The crystal's relaxation moved far from the starting structure.", "In our runs, under 1% of the halogen-rich crystals that began from a measured structure were metals without moments. So the real crystal may distort, split its valences or take moments, and have a gap, though HSE06 seldom opened one in such a metal's own structure."]}, "run_times": {"this_property": ["r²SCAN single point with electric field gradients, 2 runs (9 atoms): 16 s (1,521 k-points) and 31 s (3,332 k-points) on 16 vCPUs (AMD EPYC).", "r²SCAN single point (9 atoms, 704 k-points): 11 s on 16 vCPUs (AMD EPYC).", "Together these used 15 vCPU-minutes."]}}